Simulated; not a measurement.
{"formula": "Co2S3", "space_group": "R-3", "property": "magnetic ground state among collinear orders", "method": {"name": "r²SCAN", "program": "dft", "known_error": "On metals of V to Ni other than oxides and halides in our tests, it told rightly whether a magnet has a net moment or is an antiferromagnet in 82 of 96, made strong magnets' net moments 14% too large on average, and gave moments to 13 of 22 that have no magnetic order. Its competing phases and elements may have used any of our builds. Put on one zero, their energies agreed within 0.13 meV per atom in nine of ten, but about one magnetic run in fifty ended in another state."}, "notes": ["The moments are spins alone, and a site's is that within a sphere whose radius is about 0.4 of its atom's shortest bond.", "A label such as Co1 counts that element's sites, in the structure's order.", "The polarisation is averaged over about 0.1 eV.", "Moments that are too large can reverse the polarisation's sign, as they do in iron.", "In our tests r²SCAN made most magnetic metals' net moments too large, a few by over half. A weak moment can be several times too large, and even a large one may not be real.", "Without a U, r²SCAN can turn an insulating sulfide or selenide with moments into a metal, as r²SCAN did GaV₄S₈ in our tests, though most such metals had no gap in HSE06 either."], "caution": "Some of these results are doubtful; see the notes after them.", "structure": {"cell": {"a": 5.809, "c": 15.241}, "sites": [["Co", "3a", 0, 0, 0], ["Co", "3b", 0, 0, 0.5], ["Co", "6c", 0, 0, 0.1734], ["S", "18f", 0.0049, 0.3285, 0.0912]], "relaxed_in": "r²SCAN", "starting_structure": "a calculated one from the Alexandria database"}, "values": {"magnetic_order": "ferromagnetic", "kind_of_order_is_decided_in_this_method": false, "net_moment_μB_per_formula_unit": 1.16, "magnetisation_T": 0.18, "site_moments_μB": {"Co1": 1.87, "Co2": 0.27, "Co3": 0.08}, "spin_polarisation_at_fermi_level_percent": 28, "list_of_orders": [{"order": "parallel spins", "energy_meV_per_magnetic_atom": 0}, {"order": "spins opposed in 2/3 of the Co1–Co1 pairs at 5.81 Å and 2/3 at 6.09 Å", "energy_meV_per_magnetic_atom": 4.7}, {"order": "spins opposed in none of the Co1–Co1 pairs at 5.81 Å and all at 6.09 Å", "energy_meV_per_magnetic_atom": 8.2}, {"order": "spins opposed in 2/3 of the Co1–Co1 pairs at 5.81 Å and 1/3 at 6.09 Å", "energy_meV_per_magnetic_atom": 46}]}, "ground_state": {"method": "r²SCAN", "program": "dft", "energy_above_hull_meV_per_atom": 55}, "notes_on_the_results": {"notes": ["By their coarse meshes of k-points, the list's energies can be several meV off.", "Another structure of this formula, one from the Materials Project in space group R-3c, lies 32 meV per atom below the crystal.", "The magnetic order is undecided, since the lowest states are too close to rank with confidence. One of them has opposed spins and no net moment, and the values are for another.", "This is the lowest state found from 21 collinear starts. The list's distances and energies, per magnetic atom, are from rougher runs with fewer k-points, on the structure relaxed from parallel spins. With the two compared states relaxed and with the full k-points, the best other state lies 3.6 meV per magnetic atom higher. The list leaves out the state without moments, which lies at +276. The atoms that count as magnetic here are 1/4 of the Co."]}}